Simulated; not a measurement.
{"title": "Diffusion of Mo through Pd₂Si, by Pd vacancies", "series": ["Guests in Pd₂Si, on the Pd site", "Mo in silicides, on a metal's site"], "method": "Plane-wave PAW DFT in our DFT code, in a neutral periodic cell of the ideal crystal, of fixed size, at 0 K, with no zero-point energy or spin–orbit coupling. The learned potential PET-OMat-S 1.0 proposed starting structures, and gives none of the values. r²SCAN relaxed them with quicker settings: a 2×2×2 k-mesh, a smearing of 0.2 eV, coarser grids, larger cores for a host's late metals, and plane waves that fade out around 390 eV. r²SCAN's energies are single points at those structures, on a 6×6×5 mesh (interpolated from a coarser one) with that cutoff at 450 eV and a search for lower electronic and magnetic states, and are extrapolated from a smearing of 0.1 eV to none. PBEsol, RPBE and optB86b-vdW gave single points on the coarse mesh, with spin only where r²SCAN has moments and with those structures stretched to each one's own lattice, and take r²SCAN's correction for the mesh.", "search": "The potential found 20 forms and tried 88 paths between them. r²SCAN then made 19 relaxations, screened the saddles that could matter by single points, and made 15 climbing-image elastic bands, from bent starts. No saddle's vibrations were calculated. The search allows one vacancy, within 5.1 Å of the guest, and at most one host atom on a wrong site, so it leaves out clusters of vacancies. This is diffusion through the perfect lattice, while in a real film grain boundaries are often much faster.", "definitions": "The migration barrier is the highest saddle of the lowest path found on which the guest can travel without end, over the defect's lowest form. The pair has to travel as a whole, so the vacancy must also get round the guest, or leave it and come back. A binding energy is positive where the two attract. The activation energies are the highest saddle over the lone guest on its site, with and without the cost of making the vacancy, and hold at low temperature while few guests are paired. But where a vacancy costs less than the binding energy, most guests on these sites are paired in equilibrium, so the one with equilibrium vacancies counts from the pair, and equals the migration barrier. Clusters aren't allowed for. A guest that prefers another sort of site has to pay that difference too. A removed host atom goes to a reservoir at either of two limits. Each is where the host meets that pure element (face-centred cubic Pd; diamond-cubic Si) or, if that comes first, where the other element's vacancies cost nothing. Each method has its own limits, which are named as in r²SCAN. These are outer bounds, which ignore antisites, the host's other compounds and any that the guest would form. A relaxation volume is by how much the defect would swell the crystal at a fixed shape (which the bulk modulus also assumes), and directions are on the conventional cell's three axes.", "known_errors": "Against measurements, the main method's activation energies with equilibrium vacancies, taken at a pure element's chemical potential or midway between the two and not at these records' narrower limits, were 51% off on average (2.25 eV, and at worst 101% too high, for Mo in MoSi₂) for 10 cases in TiC, ZrC, NbC, NiAl, MoSi₂, TiSi₂, CoSi₂ and TiN, and 9 were too high. That misses our mark for the values. The other functionals erred alike. The cell's size and the search's limits explain a part. The rest, which wasn't tested, is probably that real samples are off stoichiometry, and diffuse by clusters of defects or along boundaries. So diffusion in a real film may be many decades faster. The barrier wasn't checked apart from the other terms. In tests, a final mesh 1.6 times as dense moved 9 barriers by 0.01 eV on average (0.4% of their size, and 0.03 eV at most), and 21 vacancies' formation energies by 0.03 eV on average (1.4% of their size, and 0.13 eV at most). Cells of twice the size moved 14 barriers by 0.09 eV on average (3.0% of their size, and 0.39 eV at most), and 12 vacancies' formation energies by 0.07 eV on average (2.3% of their size, and 0.29 eV at most). VASP in our DFT code's place moved 7 barriers by 0.01 eV on average (0.3% of their size, and 0.02 eV at most), and 4 vacancies' formation energies by 0.01 eV on average (0.3% of their size, and 0.02 eV at most). The search can miss a lower path or form. Of 53 routes that a test searched again, twice as hard and with other potentials, 4 ended with a saddle or a resting form over 0.1 eV lower, and 2 with one that much higher, by up to 23% of the barrier. Binding energies are less sure in proportion. The denser mesh moved 7 of them by 0.03 eV on average (9% of their size, and 0.06 eV at most), and the larger cells moved 10 by 0.04 eV (10%, and 0.14 eV at most).", "host": {"name": "Pd₂Si", "structure": "Fe₂P type", "space_group": "P-62m (189)", "r²SCAN lattice constants, Å": [6.468, 6.468, 3.505], "r²SCAN bulk modulus, GPa": 194, "supercell": "108 sites, at least 11.2 Å from their images", "formation energy, eV per atom": {"r²SCAN": -0.69, "PBEsol": -0.76, "RPBE": -0.66, "optB86b-vdW": -0.67}, "r²SCAN mean Bader charges, e": {"Pd": -0.38, "Si": 0.77}, "r²SCAN chemical potentials, in eV from the pure elements'": {"Pd-rich": {"Pd": 0.0, "Si": -2.08}, "Si-rich": {"Pd": -1.04, "Si": 0.0}}}, "values": {"migration barrier, eV": {"r²SCAN": 1.5, "PBEsol": 1.6, "RPBE": 1.32, "optB86b-vdW": 1.5}, "vacancy's formation energy, eV": {"against pure Pd": {"r²SCAN": 1.57, "PBEsol": 1.71, "RPBE": 1.44, "optB86b-vdW": 1.64}, "Pd-rich": {"r²SCAN": 1.57, "PBEsol": 1.71, "RPBE": 1.44, "optB86b-vdW": 1.64}, "Si-rich": {"r²SCAN": 0.54, "PBEsol": 0.57, "RPBE": 0.45}}, "activation energy with equilibrium vacancies, eV": {"Pd-rich": {"r²SCAN": 2.92, "PBEsol": 3.11, "RPBE": 2.62, "optB86b-vdW": 2.9}, "Si-rich": {"r²SCAN": 1.88, "PBEsol": 1.96, "RPBE": 1.63, "optB86b-vdW": 1.89}}, "binding energy of the lowest pair, eV": {"r²SCAN": 0.15, "PBEsol": 0.2, "RPBE": 0.14, "optB86b-vdW": 0.24}, "activation energy at a fixed concentration of vacancies, eV": {"r²SCAN": 1.34, "PBEsol": 1.4, "RPBE": 1.18, "optB86b-vdW": 1.26}, "the path's highest hop that moves the guest": {"in which": "the guest moves 2.6 Å", "its top over the lowest pair, eV": {"r²SCAN": 1.41, "PBEsol": 1.58, "RPBE": 1.32, "optB86b-vdW": 1.5}}, "directions": "That barrier is for travel along [0 0 1] or any equivalent. A vacancy that goes further than 5.1 Å from the guest wasn't tried, and might open more directions at that barrier.", "migration barrier in all three dimensions (an upper bound), eV": {"r²SCAN": 1.57, "PBEsol": 1.81, "RPBE": 1.54, "optB86b-vdW": 1.73}}, "rates": {"about": "Each is log₁₀ of a rate in s⁻¹, as ν exp(−E/kT) with that functional's energy. ν is 2.1 THz, the frequency in a sine-shaped well of the limiting hop's r²SCAN height, length and mass. That leaves out the entropy and the number of equivalent hops, which can add two or more decades, and an error of 0.1 eV is 0.75 decades at 400 °C.", "one pair's passages over the highest saddle": {"100 °C": {"r²SCAN": -7.9, "PBEsol": -9.3, "RPBE": -5.5, "optB86b-vdW": -8.0}, "400 °C": {"r²SCAN": 1.1, "PBEsol": 0.3, "RPBE": 2.4, "optB86b-vdW": 1.1}, "800 °C": {"r²SCAN": 5.3, "PBEsol": 4.8, "RPBE": 6.1, "optB86b-vdW": 5.3}}}, "the lowest form, in r²SCAN": {"form": "The guest is on a site of Pd, 0.17 Å from its centre. Empty site: Pd (2.7 Å from the guest).", "guest's nearest atoms' distances, Å": {"Si": [2.55, 2.55, 2.61, 2.67, 2.68], "Pd": [2.82, 2.96, 2.96, 3.01, 3.01, 3.09, 3.1, 3.24]}, "guest's Bader charge, e": 0.62, "guest's Bader volume, Å³": 15.4, "guest's moment, μB": 0.0, "relaxation volume, Å³": -5.4, "atoms around the guest (x y z from it, Å)": "Si 0.54 -1.83 1.69; Si 0.54 1.82 1.70; Si -2.61 0.01 -0.06; Si 0.53 -1.86 -1.85; Si 0.53 1.86 -1.86; Pd 2.08 0.00 -1.91; Pd -1.88 1.50 1.72; Pd -1.90 -1.50 1.71; Pd -1.86 1.48 -1.84; Pd -1.87 -1.48 -1.83; Pd 2.32 2.05 0.01; Pd 2.33 -2.05 0.01; Pd -0.05 -0.01 3.24; Pd -0.72 -3.34 -0.06; Pd -0.73 3.35 -0.06"}, "the highest saddle, in r²SCAN": {"on a hop in which": "an atom of Pd moves 2.65 Å", "that atom's nearest atoms' distances, Å": {"Si": [2.34, 2.38, 2.68], "Pd": [2.82, 2.83, 2.85, 2.86]}, "guest's nearest atoms' distances, Å": {"Si": [2.4, 2.43, 2.44, 2.51], "Pd": [2.83, 2.85, 2.88, 2.9, 2.95, 2.96, 3.0, 3.02]}, "guest's Bader charge, e": 0.44, "guest's Bader volume, Å³": 14.8, "guest's moment, μB": 0.0, "relaxation volume, Å³": 1.7, "atoms around the guest (x y z from it, Å)": "Si -1.33 1.92 -0.52; Si -1.52 -1.90 -0.02; Si 1.84 0.04 -1.61; Si 1.65 -0.06 1.89; Pd -2.09 -0.28 1.89; Pd -2.34 0.00 -1.63; Pd 0.30 2.13 1.91; Pd 0.51 -2.32 -1.67; Pd 2.52 -1.53 0.13; Pd 0.36 -2.20 1.94; Pd 2.60 1.48 0.26; Pd 0.77 2.44 -1.61; Pd -0.01 0.03 -3.22"}, "path": {"about": "Energies here are r²SCAN's with the quicker settings, over form A, which is the lowest with the final ones. These hops can be repeated without end, and each round advances the guest by 3.51 Å along [0 0 1] on average.", "forms": {"A": {"energy, eV": 0.0, "form": "The guest is on a site of Pd, 0.17 Å from its centre. Empty site: Pd (2.7 Å from the guest)."}, "B": {"energy, eV": 0.77, "form": "The guest is on a site of Pd, 0.07 Å from its centre. Empty site: Pd (2.8 Å from the guest)."}, "C": {"energy, eV": 0.89, "form": "The guest is on a site of Pd, 0.13 Å from its centre. Empty site: Pd (4.8 Å from the guest)."}, "D": {"energy, eV": 0.85, "form": "The guest is on a site of Pd, 0.03 Å from its centre. Empty site: Pd (4.2 Å from the guest)."}, "E": {"energy, eV": 0.07, "form": "The guest is on a site of Pd, 0.15 Å from its centre. Empty site: Pd (4.8 Å from the guest)."}, "F": {"energy, eV": 0.18, "form": "The guest is on a site of Pd, 0.13 Å from its centre. Empty site: Pd (4.7 Å from the guest)."}, "G": {"energy, eV": 0.26, "form": "The guest is on a site of Pd, 0.09 Å from its centre. Empty site: Pd (3.4 Å from the guest)."}}, "hops": [{"from": "A", "to": "B", "in which": "the guest moves 2.6 Å", "top, eV": 1.46}, {"from": "B", "to": "C", "in which": "an atom of Pd moves 3.17 Å", "top, eV": 1.32}, {"from": "C", "to": "D", "in which": "an atom of Pd moves 2.65 Å", "top, eV": 1.54}, {"from": "D", "to": "C", "in which": "an atom of Pd moves 2.65 Å", "top, eV": 1.54}, {"from": "C", "to": "B", "in which": "an atom of Pd moves 3.17 Å", "top, eV": 1.32}, {"from": "B", "to": "A", "in which": "the guest moves 2.6 Å", "top, eV": 1.46}, {"from": "A", "to": "E", "in which": "an atom of Pd moves 2.55 Å", "top, eV": 1.26}, {"from": "E", "to": "F", "in which": "an atom of Pd moves 2.61 Å", "top, eV": 0.87}, {"from": "F", "to": "G", "in which": "an atom of Pd moves 2.64 Å", "top, eV": 1.11}, {"from": "G", "to": "F", "in which": "an atom of Pd moves 2.64 Å", "top, eV": 1.11}, {"from": "F", "to": "E", "in which": "an atom of Pd moves 2.61 Å", "top, eV": 0.87}, {"from": "E", "to": "A", "in which": "an atom of Pd moves 2.55 Å", "top, eV": 1.26}]}, "run_times": ["r²SCAN relaxation of the perfect supercell, in our DFT code (108 atoms): 83 s on 16 vCPUs (AMD EPYC).", "r²SCAN single points at the full cutoff, on the fine mesh with a search for lower electronic states, and on the coarse mesh, in our DFT code, 10 runs (107 to 108 atoms): 28 to 42 s each on one H100.", "single points in PBEsol, RPBE, optB86b-vdW, in our DFT code, 4 runs (107 to 108 atoms): 11 to 135 s each on one H100.", "relaxations of a reference crystal or molecule in each functional, in our DFT code, 8 runs (1 to 9 atoms): 5 to 83 s each on 8 vCPUs (AMD EPYC, Intel Xeon).", "a search for forms and paths with the learned potential PET-OMat-S 1.0, which only proposes structures (107 atoms): 721 s on 8 vCPUs (AMD EPYC).", "a stretch of the search for the lowest path, which is many r²SCAN relaxations and elastic bands, in our DFT code (107 atoms): 988 s on one H100.", "a search for single sites' forms with the learned potential PET-OMat-S 1.0, which only proposes structures, 2 runs (107 to 108 atoms): 79 to 696 s each on 4 vCPUs (Intel Xeon).", "r²SCAN relaxations of one site, in our DFT code, 2 runs (107 to 108 atoms): 341 to 579 s each on 8 vCPUs (AMD EPYC, Intel Xeon)."]}